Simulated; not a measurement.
{"formula": "Rb2MgTe2", "space_group": "Ibam", "property": "band gap", "method": {"name": "HSE06, without phonons or spin–orbit coupling, but for the values that name the coupling", "program": "dft", "known_error": "In our tests on 150 semiconductors to which it gave 1 to 4 eV, HSE06 missed the measured gap by 0.3 eV on average, and was up to about 1 eV too narrow in ionic ones."}, "notes": ["The change that spin–orbit coupling makes to the gap is from HSE06 made self-consistent with it.", "Coordinates of k are in the reciprocal axes of the conventional cell."], "values": {"band_gap_eV": 3.1, "gap_type": "indirect", "valence_top_at": "zone-boundary point k = (0, 1, 0)", "conduction_bottom_at": "Γ", "least_direct_gap_eV": 3.34, "least_direct_gap_at": "Γ", "band_gap_with_spin_orbit_eV": 3.06, "gap_type_with_spin_orbit": "indirect, but nearly direct", "least_direct_gap_with_spin_orbit_eV": 3.08}, "structure": {"cell": {"a": 7.701, "b": 14.654, "c": 7.117}, "sites": [["Rb", "8j", 0.1701, 0.355, 0], ["Mg", "4a", 0, 0, 0.25], ["Te", "8j", 0.1963, 0.1063, 0]], "relaxed_in": "r²SCAN+rVV10", "starting_structure": "a calculated one, made by putting other elements into a structure from the Materials Project or the Crystallography Open Database and relaxing it with the learned potential PET-OMat"}, "ground_state": {"method": "r²SCAN+rVV10", "program": "dft", "energy_above_hull_meV_per_atom": 0, "band_gap_eV": 2.78, "band_gap_with_spin_orbit_eV": 2.74, "magnetic_order": "none"}, "run_times": {"this_property": ["HSE06 single point with band energies (10 atoms, 32 k-points, bands at 4 k-points): 13 s on 16 vCPUs (AMD EPYC).", "HSE06 single point (10 atoms, 16 k-points): 5 s on 16 vCPUs (AMD EPYC).", "HSE06+SOC single point (10 atoms, 16 k-points): 44 s on 16 vCPUs (Intel Xeon).", "Together these used 17 vCPU-minutes."]}}